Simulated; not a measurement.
{"formula": "Ti4Mn3Ga", "space_group": "P4/mmm", "property": "electric field gradients and quadrupole couplings", "method": {"name": "r²SCAN", "program": "dft", "known_error": "In our tests on 74 crystals, none a known magnet or with a U, 83 quadrupole couplings lay typically 10% from the measured ones, but small ones can be far off, and in four salts with nearly degenerate d orbitals Fe's Mössbauer splittings were mostly 1.6 to 3 times too large."}, "notes": ["The gradients are for atoms at rest. Vzz is the tensor's principal value of largest size. A coupling is the size of eQVzz/h, for the isotope's tabulated quadrupole moment Q (Stone, IAEA, INDC(NDS)-0833, 2021). A site's number counts its element's sites in the structure's order.", "The gradients are those of the magnetic state, whose order, uneven filling of the orbitals or slight distortion can give a site a gradient or an asymmetry that the structure's symmetry forbids. Where it makes a site's atoms differ, the largest is given. An NQR line leaves out the hyperfine field of that order, which would split it.", "The remaining notes are on the crystal's structure and ground state.", "r²SCAN can give a metal moments that are too large, or that the real one lacks, and can choose the wrong order."], "caution": "The crystal's structure or ground state is in some doubt; see the notes after the results.", "structure": {"cell": {"a": 3.045, "c": 12.17}, "sites": [["Ti", "2g", 0, 0, 0.1321], ["Ti", "2g", 0, 0, 0.3631], ["Mn", "1c", 0.5, 0.5, 0], ["Mn", "2h", 0.5, 0.5, 0.2518], ["Ga", "1d", 0.5, 0.5, 0.5]], "relaxed_in": "r²SCAN", "starting_structure": "a guess, made by putting other elements into another crystal's structure, and relaxing or resizing it with learned potentials"}, "values": {"sites": {"Ti1": {"Vzz_1e21_V_per_m2": 0.18, "asymmetry": 0.0, "isotope": "49Ti", "quadrupole_coupling_size_MHz": 1.07, "highest_NQR_line_MHz": 0.23}, "Ti2": {"Vzz_1e21_V_per_m2": 0.59, "asymmetry": 0.0, "isotope": "49Ti", "quadrupole_coupling_size_MHz": 3.53, "highest_NQR_line_MHz": 0.757}, "Mn1": {"Vzz_1e21_V_per_m2": -2.11, "asymmetry": 0.0, "isotope": "55Mn", "quadrupole_coupling_size_MHz": 16.8, "highest_NQR_line_MHz": 5.04}, "Mn2": {"Vzz_1e21_V_per_m2": 2.12, "asymmetry": 0.0, "isotope": "55Mn", "quadrupole_coupling_size_MHz": 16.9, "highest_NQR_line_MHz": 5.07}, "Ga": {"Vzz_1e21_V_per_m2": -2.52, "asymmetry": 0.0, "Vzz_axis": "along c (towards a neighbouring Mn)", "isotope": "69Ga", "quadrupole_coupling_size_MHz": 10.4, "highest_NQR_line_MHz": 5.21}}}, "ground_state": {"method": "r²SCAN", "program": "dft", "energy_above_hull_meV_per_atom": 7, "magnetic_order": "ferrimagnetic", "kind_of_order_is_decided_in_this_method": false}, "notes_on_the_results": {"notes": ["By Löwdin's projections, Ga's p orbital along the axis of Vzz holds 1.00 electrons, and the two across it 0.86 each on average. These counts move charge from anions to cations, so they compare only between sites with like neighbours, and to about 0.03 electron. In our tests an imbalance of under 0.2 electron followed the gradient poorly.", "At Ti1, Ti2, Mn1 and Mn2, a coarser mesh of k-points may change the gradient by up to a quarter, or by 0.04 × 10²¹ V/m² where it is small.", "The remaining notes are on the crystal's structure and ground state.", "The magnetic order is undecided, since the lowest states are too close to rank with confidence."]}, "run_times": {"this_property": ["r²SCAN single point with electric field gradients, 2 runs (8 atoms, spin-polarised): 48 s (1,734 k-points) and 92 s (3,528 k-points) on 16 vCPUs (AMD EPYC).", "r²SCAN single point (8 atoms, 768 k-points, spin-polarised): 94 s on 4 vCPUs (AMD EPYC).", "Together these used 44 vCPU-minutes."]}}